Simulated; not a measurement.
{"formula": "Ti2Ge", "space_group": "P6_3/mmc", "property": "plasma frequency and Fermi velocity", "method": {"name": "r²SCAN", "program": "The DFT code and BoltzTraP2 26.3.1", "known_error": "In our tests on 28 metals, its plasma frequencies missed the measured ones by 13% in the median and were mostly too high, most of all in the magnets Fe and FeSn, at 1.7 and 2.6 times the measured."}, "notes": ["BoltzTraP2 interpolated the bands from 595 irreducible k-points. The sums over the Fermi surface are at 300 K, without spin–orbit coupling. The plasma frequency is Drude's, unscreened. All electrons are taken to have one mean free path λ, which isn't calculated. Correlations that make electrons heavier are left out.", "These are the figures of the magnetic order that is given, and can change much with that order."], "caution": "Some of these results are doubtful; see the notes after them.", "values": {"plasma_frequency_eV": 0.64, "rms_fermi_velocity_1e5_m_per_s": 2.1, "resistivity_times_mean_free_path_1e-16_ohm_m2": 271, "lowest_plasma_frequency_eV": 0.58, "highest_plasma_frequency_eV": 0.75, "resistivity_times_mean_free_path_along_best_axis_1e-16_ohm_m2": 211, "resistivity_times_mean_free_path_along_worst_axis_1e-16_ohm_m2": 316}, "structure": {"cell": {"a": 4.496, "c": 5.355}, "sites": [["Ti", "2a", 0, 0, 0], ["Ti", "2c", "1/3", "2/3", 0.25], ["Ge", "2d", "1/3", "2/3", 0.75]], "relaxed_in": "r²SCAN", "starting_structure": "a calculated one from the Alexandria database"}, "ground_state": {"method": "r²SCAN", "program": "dft", "energy_above_hull_meV_per_atom": 63, "magnetic_order": "antiferromagnetic"}, "notes_on_the_results": {"notes": ["The plasma frequency is 0.58 eV in the ab plane and 0.75 along c, with a root mean square of 0.64. On their own k-mesh, these sums have 0.055 states per eV and atom at the Fermi level.", "The resistivity times λ is 316 × 10⁻¹⁶ Ω m² in the ab plane and 211 along c, with a harmonic mean of 271.", "In this method it has few carriers, whose number rests on a slight overlap of the bands, so these figures are only rough.", "The remaining notes are on the crystal's structure and ground state.", "The crystal lies 63 meV per atom above another structure of this formula, one from Alexandria in space group P-62m.", "Only some starts reach its moments, and DFT often gives such a metal moments that the real one lacks, so this one's may not be real."]}, "run_times": {"this_property": ["r²SCAN single point with band energies, 7 runs (12 atoms, 605 k-points, spin-polarised): from 24 s (bands at 48 k-points) to 71 s (bands at 320 k-points) on 16 vCPUs, summing to 5.5 min.", "BoltzTraP2, band interpolation and Boltzmann transport, 4 runs (12 atoms, 18 bands): from 4 s (48 irreducible k-points) to 9 s (595 irreducible k-points) on 4 vCPUs (Intel Xeon), summing to 23 s.", "Together these used 89 vCPU-minutes."]}}